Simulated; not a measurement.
{"formula": "ScPtSn", "space_group": "P-62c", "property": "surface energy and work function", "of": {"face": "(0 0 0 1)", "terminations": ["Sc3Pt, with Pt at 1.56 Å beneath it as cut", "Pt, with 3 Sn at 0.28 Å beneath it as cut"]}, "method": {"name": "r²SCAN on a slab", "program": "dft", "known_error": "In our r²SCAN tests, work functions were 0.2 eV too low on average and up to 0.7 (37 faces of 16 crystals), and five elements' mean surface energies within 21% of measurement; compounds' are untested."}, "notes": ["The surface stress is rough: in our test on one face of a metal, it went from 0.8 to 1.9 N/m with the mesh and the thickness.", "The cut breaks 18.9 Sc–Sn (3.07 to 3.25 Å), 12.6 Sc–Pt (2.85 to 3.03 Å), 6.3 Pt–Sn (2.74 Å), 6.3 Sc–Sc (3.69 Å) and 2.1 Pt–Pt (3.12 Å) bonds per nm², for the two new faces together.", "The slab's two sides differ, so its energy and stress are their means, and any pair of numbers is in the order of the terminations.", "The slab is bare and stoichiometric. A learned potential (PET-OMat) chose its cut and starting positions, from which r²SCAN relaxed it, with its middle held. A reconstruction may have been missed, and no other thickness was tried.", "The values leave out spin–orbit coupling.", "The remaining notes are on the crystal's structure and ground state.", "A real form can lie above another if it is made at high pressure or temperature. DFT can also misrank two forms, as r²SCAN puts rutile above anatase, and hcp Co above bcc."], "values": {"mean_surface_energy_J_per_m2": 1.49, "work_function_eV": [3.13, 4.55], "mean_tensile_surface_stress_averaged_over_directions_N_per_m": 0.5, "outer_atoms_move_out_from_slab_middle_A": [{"Sc": -0.17, "Pt": -0.12}, {"Pt": -0.5}]}, "structure": {"cell": {"a": 7.414, "c": 7.357}, "sites": [["Sc", "6h", 0.0181, 0.4041, 0.25], ["Pt", "2b", 0, 0, 0.25], ["Pt", "4f", "1/3", "2/3", 0.5377], ["Sn", "6g", 0.7264, 0, 0]], "relaxed_in": "r²SCAN", "starting_structure": "a measured one from the Crystallography Open Database", "slab": {"atoms": 36, "thickness_A": 14.7, "surface_cell": {"a": 7.41, "b": 7.41, "gamma": 120.0}}}, "ground_state": {"method": "r²SCAN", "program": "dft", "energy_above_hull_meV_per_atom": 28, "magnetic_order": "none"}, "notes_on_the_results": {"notes": ["Another cut of this face gives 1.54 J/m², as the mean of its two sides.", "The remaining notes are on the crystal's structure and ground state.", "The crystal lies 28 meV per atom above another structure of this formula, one from OQMD in space group F-43m."]}, "run_times": {"this_property": ["The learned potential PET-OMat, first guess at the structure, which DFT may not use (18 atoms): 8 s on 4 vCPUs (AMD EPYC).", "The learned potential PET-OMat, screening and relaxations of candidate slabs, 3 runs (at most 112 atoms): from 58 s (1 face) to 3.7 min (12 faces) on 16 vCPUs (AMD EPYC), summing to 5.9 min.", "r²SCAN relaxation in a fixed cell, 5 runs (cell with vacuum): from 63 s (36 atoms, 25 k-points, 5 steps) to 10 min (72 atoms, 15 k-points, 9 steps) on 16 vCPUs, summing to 18 min.", "r²SCAN single point, 6 runs: from 30 s (18 atoms, 576 k-points) to 11 min (72 atoms, 40 k-points, cell with vacuum) on 16 vCPUs, summing to 18 min.", "r²SCAN single point, 2 runs (18 atoms): 5.2 min (750 k-points) and 21 min (704 k-points) on 4 vCPUs.", "r²SCAN single point (72 atoms, 30 k-points, cell with vacuum): 10 s on one H100 GPU.", "Together these used 13 vCPU-hours and 10 s of an H100.", "These runs were for 5 cuts of its faces together."]}}